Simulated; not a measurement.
{"formula": "LiNbF6", "space_group": "R-3", "property": "shifts of the vibrations at Γ with pressure", "method": {"name": "harmonic modes at Γ, from force constants by perturbation theory in r²SCAN, in cells with 2% less and more volume, with the shape and atoms relaxed", "program": "Our DFT code, with our own scripts for the modes and their slopes", "known_error": "In our tests on 14 insulators without moments, half of 62 measured slopes, all under 10 cm⁻¹ per GPa, were met within 0.4, and nine in ten within 1.1."}, "notes": ["A Grüneisen parameter is −d ln ν/d ln V, and a slope is that times the frequency over the bulk modulus, both at zero pressure and 0 K.", "In our tests, two codes' Grüneisen parameters differed by up to 0.15 for lines above 170 cm⁻¹, and mostly by up to 0.4 for those from 90 to 150, and none under 90 was compared. For a line near 90 cm⁻¹ that pressure softens fast, they were −5.9 and −4.4.", "Polar modes are taken at their transverse frequencies.", "The remaining notes are on the crystal's structure and ground state.", "The gap of a halide in r²SCAN is typically 25 to 35% too narrow, by our tests."], "values": {"highest_mode_slope_cm-1_per_GPa": -1.8, "highest_mode_gruneisen_parameter": -0.02, "least_gruneisen_parameter_of_modes_from_50_cm-1": -0.2, "modes": [{"frequency_cm-1": 79, "symmetry": "Eg", "allowed_in": "Raman", "gruneisen_parameter": 5.3, "slope_cm-1_per_GPa": 47.6, "kinetic_energy_and_motion": "F 100%; turns NbF₆ groups"}, {"frequency_cm-1": 122, "symmetry": "Ag", "allowed_in": "Raman", "gruneisen_parameter": 4.0, "slope_cm-1_per_GPa": 54.8, "kinetic_energy_and_motion": "F 100%; turns NbF₆ groups"}, {"frequency_cm-1": 143, "symmetry": "Eu", "allowed_in": "infrared", "gruneisen_parameter": 0.3, "slope_cm-1_per_GPa": 4.9, "kinetic_energy_and_motion": "F 99%; bends NbF₆ groups"}, {"frequency_cm-1": 162, "symmetry": "Au", "allowed_in": "infrared", "gruneisen_parameter": 1.2, "slope_cm-1_per_GPa": 22.7, "kinetic_energy_and_motion": "F 98%; bends NbF₆ groups"}, {"frequency_cm-1": 216, "symmetry": "Au", "allowed_in": "infrared", "gruneisen_parameter": -0.15, "slope_cm-1_per_GPa": -3.6, "kinetic_energy_and_motion": "F 66%, Nb 25%; bends NbF₆ groups"}, {"frequency_cm-1": 218, "symmetry": "Eu", "allowed_in": "infrared", "gruneisen_parameter": -0.2, "slope_cm-1_per_GPa": -5.0, "kinetic_energy_and_motion": "F 63%, Nb 27%; bends NbF₆ groups"}, {"frequency_cm-1": 282, "symmetry": "Eg", "allowed_in": "Raman", "gruneisen_parameter": 0.17, "slope_cm-1_per_GPa": 5.5, "kinetic_energy_and_motion": "F 100%; bends NbF₆ groups"}, {"frequency_cm-1": 283, "symmetry": "Ag", "allowed_in": "Raman", "gruneisen_parameter": 0.36, "slope_cm-1_per_GPa": 11.5, "kinetic_energy_and_motion": "F 100%; bends NbF₆ groups"}, {"frequency_cm-1": 319, "symmetry": "Eu", "allowed_in": "infrared", "gruneisen_parameter": 0.62, "slope_cm-1_per_GPa": 22.4, "kinetic_energy_and_motion": "Li 84%"}, {"frequency_cm-1": 324, "symmetry": "Au", "allowed_in": "infrared", "gruneisen_parameter": 0.85, "slope_cm-1_per_GPa": 31.3, "kinetic_energy_and_motion": "Li 84%"}, {"frequency_cm-1": 554, "symmetry": "Eg", "allowed_in": "Raman", "gruneisen_parameter": 0.07, "slope_cm-1_per_GPa": 4.6, "kinetic_energy_and_motion": "F 100%; stretches Nb–F antisymmetrically"}, {"frequency_cm-1": 597, "symmetry": "Eu", "allowed_in": "infrared", "gruneisen_parameter": -0.1, "slope_cm-1_per_GPa": -6.5, "kinetic_energy_and_motion": "F 72%, Nb 26%; stretches Nb–F antisymmetrically"}, {"frequency_cm-1": 604, "symmetry": "Au", "allowed_in": "infrared", "gruneisen_parameter": 0.05, "slope_cm-1_per_GPa": 3.5, "kinetic_energy_and_motion": "F 70%, Nb 27%; stretches Nb–F antisymmetrically"}, {"frequency_cm-1": 686, "symmetry": "Ag", "allowed_in": "Raman", "gruneisen_parameter": -0.02, "slope_cm-1_per_GPa": -1.8, "kinetic_energy_and_motion": "F 100%; stretches Nb–F symmetrically"}], "bulk_modulus_GPa": 8.8, "percent_change_of_axes_for_1_percent_of_volume": {"a": 0.51, "c": -0.01}}, "structure": {"cell": {"a": 5.203, "c": 13.611}, "sites": [["Li", "3a", 0, 0, 0], ["Nb", "3b", 0, 0, 0.5], ["F", "18f", 0.0091, 0.4027, 0.2475]], "relaxed_in": "r²SCAN", "starting_structure": "a calculated one from the Materials Project"}, "ground_state": {"method": "r²SCAN", "program": "our DFT code", "energy_above_hull_meV_per_atom": 0, "magnetic_order": "none"}, "repeats": [{"of": "the vibrations' shifts with pressure", "report": ["The three cells' force constants were calculated again, by displacements in VASP with r²SCAN, which gives a Grüneisen parameter of 1.11 at 162 cm⁻¹, 0.48 at 322 cm⁻¹, 0.90 at 327 cm⁻¹ and 0.00 at 686 cm⁻¹. At 162, 322 and 327 cm⁻¹ the shift is too uneven on the two sides to count as a value, so no least Grüneisen parameter counts either. The strained cells and the bulk modulus are the first calculation's, and weren't repeated."]}], "notes_on_the_results": {"notes": ["A separate calculation of its harmonic spectrum, by frozen waves, found no imaginary mode at its own wavevectors."]}, "run_times": {"this_property": ["Our DFT code, r²SCAN relaxation in a fixed cell, 5 runs (8 atoms, 7×7×7 k-mesh): from 5 s (2 steps) to 8 s (3 steps) on 16 vCPUs (AMD EPYC), summing to 31 s.", "Our DFT code, r²SCAN DFPT Γ-point phonons with their ground state, 3 runs (8 atoms, 98 k-points): 9 to 12 s each on 16 vCPUs (Intel Xeon), summing to 31 s.", "Together these used 17 vCPU-minutes."]}}